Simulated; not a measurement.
{"formula": "BaNi2As2", "space_group": "I4/mmm", "property": "relaxed structure and formation energy", "method": {"name": "r²SCAN", "program": "dft", "known_error": "On compounds other than oxides and halides in our tests, it missed measured formation enthalpies by 0.06 eV per atom and volumes by 1.6% on average. Its competing phases and elements may have used any of our builds. Put on one zero, their energies agreed within 0.13 meV per atom in nine of ten, but about one magnetic run in fifty ended in another state."}, "notes": ["A learned potential took the relaxation's first steps, and DFT finished it. No distortion of lower symmetry was looked for, except any that an order of spins or orbitals brings, so the crystal may be unstable against one.", "The hull is built from a list of measured and predicted phases of these elements, in the same method. Most of those were relaxed by a learned potential and then loosely by DFT, which in a few left the potential's cell as it was.", "In our tests the cohesive energies of 22 transition metals missed by 0.4 eV per atom on average, and a compound carries its elements' errors in proportion.", "The states at the Fermi level are averaged over about 0.1 eV.", "The formation energy is relative to bcc Ba, ferromagnetic fcc Ni and black As (not its usual form).", "The relaxed crystal is itself among the listed phases, one from the Materials Project."], "values": {"formation_energy_eV_per_atom": -0.748, "energy_above_hull_meV_per_atom": 0, "cohesive_energy_eV_per_atom": 4.16, "band_gap_eV": 0.0, "states_at_fermi_level_per_eV_per_atom": 0.7, "unenhanced_sommerfeld_coefficient_mJ_per_K2_per_mol_of_atoms": 1.64, "density_g_per_cm3": 6.68, "volume_Å3_per_atom": 20.1, "magnetic_order": "none", "dimensions_of_bonding": 3, "is_polar": false, "nearest_neighbours_Å": {"Ni–As": 2.34, "Ba–As": 3.45}, "neighbours": {"Ba": "8 As at 3.45 Å [BaAs₈ cube; 2 more As at 4.12 Å]", "Ni": "4 As at 2.34 Å and 4 Ni at 2.90 Å [NiAs₄ tetrahedron, angles 103 to 123°]", "As": "4 Ni at 2.34 Å and 4 Ba at 3.45 Å"}, "shortest_distances_of_other_pairs_Å": {"Ba–Ni": 3.63}, "lowest_mixture_of_other_formulas": [{"formula": "BaNi9As5", "space_group": "P6_3/mmc", "share_of_atoms": 0.667, "formation_energy_eV_per_atom": -0.484, "structure_is_from": "the Materials Project"}, {"formula": "BaAs", "space_group": "P-62m", "share_of_atoms": 0.178, "formation_energy_eV_per_atom": -1.3, "structure_is_by_analogy": true}, {"formula": "Ba3As4", "space_group": "Fdd2", "share_of_atoms": 0.156, "formation_energy_eV_per_atom": -1.203, "structure_is_by_analogy": true}], "energy_above_that_mixture_meV_per_atom": -7}, "measured": ["The measured resistivity is about 70 μΩ cm, in the basal plane, at room temperature, by electrical transport, on a single crystal (Sefat et al., arXiv:0903.0629, 2009).", "The measured plasma energy is about 4.33 eV, in the basal plane, from the sum rule up to 7,500 cm⁻¹, at 300 K, by optical reflectance, on a single crystal (Chen et al., arXiv:0905.0841, 2009).", "Measured: band gap 0 eV (metallic, no gap)."], "structure": {"cell": {"a": 4.098, "c": 11.97}, "sites": [["Ba", "2a", 0, 0, 0], ["Ni", "4d", 0, 0.5, 0.25], ["As", "4e", 0, 0, 0.3438]], "relaxed_in": "r²SCAN", "before_relaxation": {"source": "a calculated one from the Materials Project", "space_group": "I4/mmm", "cell": {"a": 4.104, "c": 11.969}, "sites": [["Ba", "2a", 0, 0, 0], ["Ni", "4d", 0, 0.5, 0.25], ["As", "4e", 0, 0, 0.3438]]}}, "notes_on_the_results": {"notes": ["Through its 8 As, Ba shares faces with 4 Ba, edges with 4 Ba and 8 Ni, and corners with 16 Ni. Through its 4 As, Ni shares edges with 4 Ba and 4 Ni, and corners with 8 Ba and 4 Ni (Ni–As–Ni 123°).", "Another structure of this formula, one from the Materials Project in space group C2/m, lies 1 meV per atom above the crystal, which counts as a tie, and has nearly the same volume.", "No lower state came from starting with parallel or opposed spins."]}, "run_times": {"relaxation_and_ground_state": ["r²SCAN single point, 11 runs: from 5 s (5 atoms, 288 k-points, light settings) to 19 s (10 atoms, 144 k-points, spin-polarised, light settings) on 4 vCPUs, summing to 2.6 min.", "r²SCAN relaxation (5 atoms, 400 k-points, 5 steps): 25 s on 4 vCPUs (AMD EPYC 7R13).", "r²SCAN single point with band energies (5 atoms, 512 k-points, bands at 187 k-points): 17 s on 4 vCPUs (Intel Xeon 6975P-C).", "Together these used 13 vCPU-minutes."]}}